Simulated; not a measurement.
{"formula": "Mn3B7O13I", "space_group": "F-43c", "property": "Bader charges", "method": {"name": "r²SCAN+U (U = 1.7 eV on Mn), with Bader's analysis of the density", "program": "our DFT code", "known_error": "In our tests on over 100 crystals, our DFT code's and VASP's mean charges of an element differed by 0.01 e in the median, and by about 0.3 e at most, in perchlorates, where our DFT code's match a calculation with all the electrons."}, "notes": ["Sites are numbered by element in the order of the structure's list, and are given only where an element's atoms differ by 0.05 e or more.", "A Bader charge is not an oxidation state: in a salt it's usually smaller, and in an alloy it also counts how the atoms share the space.", "Our own script averages the atoms' charges, and gives any maximum of the density on a bond between two like atoms of a non-metal or metalloid to those atoms.", "The values leave out spin–orbit coupling.", "The remaining notes are on the crystal's structure and ground state.", "In our tests on oxides of divalent Mn or Ni, the gap in r²SCAN with a U was mostly too narrow, by up to 1.8 eV.", "r²SCAN+U can choose the wrong magnetic order, or give one to a crystal that really has none."], "values": {"mean_charges_e": {"Mn": 1.53, "B": 2.43, "O": -1.61, "I": -0.65}, "charges_of_unlike_sites_e": {"O1": -1.54, "O2": -1.62}, "mean_basin_volumes_Å3": {"Mn": 11.1, "B": 1.2, "O": 11.9, "I": 37.1}}, "structure": {"cell": {"a": 12.321}, "sites": [["Mn", "24c", 0, 0.25, 0.25], ["B", "24d", 0.25, 0, 0], ["B", "32e", 0.0794, 0.0794, 0.0794], ["O", "8a", 0, 0, 0], ["O", "96h", 0.022, 0.0938, 0.1798], ["I", "8b", 0.25, 0.25, 0.25]], "relaxed_in": "r²SCAN+U (U = 1.7 eV on Mn)", "starting_structure": "a calculated one from the Materials Project"}, "ground_state": {"method": "r²SCAN+U", "program": "our DFT code", "energy_above_hull_meV_per_atom": 0, "magnetic_order": "antiferromagnetic"}, "run_times": {"this_property": ["Our DFT code, r²SCAN+U single point with Bader charges (48 atoms, 5×5×5 k-mesh, spin-polarised): 1.9 min on 16 vCPUs (AMD EPYC)."]}}